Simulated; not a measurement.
{"formula": "CaWO4·2H2O", "space_group": "C2/c", "property": "band gap", "method": {"name": "HSE06, without phonons or spin–orbit coupling, but for the values that name the coupling", "program": "dft"}, "notes": ["The change that spin–orbit coupling makes to the gap is from HSE06 made self-consistent with it.", "Coordinates of k are in the reciprocal axes of the conventional cell."], "values": {"band_gap_eV": 6.74, "gap_type": "indirect, but nearly direct", "valence_top_at": "zone-boundary point k = (0, 1, 0)", "conduction_bottom_at": "Γ", "least_direct_gap_eV": 6.76, "least_direct_gap_at": "Γ", "band_gap_with_spin_orbit_eV": 6.73, "least_direct_gap_with_spin_orbit_eV": 6.74}, "structure": {"cell": {"a": 6.917, "b": 15.512, "c": 6.103, "beta": 121.79}, "sites": [["Ca", "4e", 0, 0.1811, 0.25], ["W", "4e", 0, 0.6651, 0.25], ["O", "8f", 0.1192, 0.2686, 0.6104], ["O", "8f", 0.2086, 0.0715, 0.5366], ["O", "8f", 0.2746, 0.1007, 0.0164], ["H", "8f", 0.221, 0.0091, 0.5222], ["H", "8f", 0.2364, 0.0812, 0.7095]], "relaxed_in": "r²SCAN+rVV10", "starting_structure": "a calculated one from the Open Quantum Materials Database"}, "ground_state": {"method": "r²SCAN+rVV10", "program": "dft", "energy_above_hull_meV_per_atom": 56, "band_gap_eV": 5.49, "band_gap_with_spin_orbit_eV": 5.47, "magnetic_order": "none"}, "notes_on_the_results": {"on_the_method": {"known_error": "In our tests on 35 oxides of early transition metals to which it gave over 4 eV, HSE06's gap was always wider than the measured one, mostly an edge of absorption, by 1.0 eV on average."}}, "run_times": {"this_property": ["HSE06 single point with band energies (24 atoms, 20 k-points, bands at 6 k-points): 28 s on 16 vCPUs (Intel Xeon).", "HSE06 single point (24 atoms, 20 k-points): 13 s on 16 vCPUs (Intel Xeon).", "HSE06+SOC single point (24 atoms, 20 k-points): 2.0 min on 16 vCPUs (Intel Xeon).", "Together these used 43 vCPU-minutes."]}}